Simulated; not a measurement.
{"formula": "SbO2F", "space_group": "Pnna", "property": "spin–orbit splittings at the band edges", "method": {"name": "r²SCAN with spin–orbit coupling", "program": "dft", "known_error": "In our tests on 11 semiconductors with no atom heavier than tellurium, r²SCAN's split-off energies were typically 5% under the measured ones (in Carrier and Wei, arXiv:cond-mat/0403409), while its gaps are usually too narrow, and its spin splittings have had only one test against measurement (Sakano et al., arXiv:1205.3005)."}, "notes": ["The bands, and so the gap, were made self-consistent with spin–orbit coupling, with no atom moved.", "The crystal has an inversion, which with time reversal keeps every level twofold, so no band's spins are split.", "Coordinates of k are in the reciprocal axes of the conventional cell.", "The remaining notes are on the crystal's structure and ground state.", "The gap in r²SCAN is typically 20 to 30% too narrow, by our tests."], "caution": "The crystal's structure or ground state is in some doubt; see the notes after the results.", "structure": {"cell": {"a": 5.43, "b": 4.819, "c": 8.6}, "sites": [["Sb", "4c", 0.25, 0, 0.0664], ["O", "8e", 0.0473, 0.2205, 0.9224], ["F", "4d", 0.1326, 0.25, 0.25]], "relaxed_in": "r²SCAN", "starting_structure": "a calculated one from the Alexandria database"}, "values": {"r²SCAN_gap_without_the_coupling_eV": 2.43, "r²SCAN_gap_with_the_coupling_eV": 2.44, "valence_top_at": "near k = (0, 0.42, 0)", "conduction_bottom_at": "Γ", "valence_spin_splitting_meV": 0, "valence_spin_splitting_coefficient_α_eV_Å": 0, "conduction_spin_splitting_meV": 0, "conduction_spin_splitting_coefficient_α_eV_Å": 0}, "ground_state": {"method": "r²SCAN", "program": "dft", "energy_above_hull_meV_per_atom": 132, "magnetic_order": "none"}, "notes_on_the_results": {"notes": ["Without the coupling, neither edge is a threefold level that lies clear of the other bands, so no split-off energy is given.", "The remaining notes are on the crystal's structure and ground state.", "The crystal lies 132 meV per atom above another structure of this formula, one from our own calculations in space group P2_1/c, whose strongest bonds, judged by their lengths, form layers."]}, "run_times": {"this_property": ["r²SCAN+SOC single point with band energies (16 atoms, 48 k-points, with a search for the band edges over many further k-points): 21 s on 16 vCPUs (Intel Xeon)."]}}